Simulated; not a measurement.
{"formula": "RbUI2Br8", "space_group": "P-1", "property": "Bader charges", "method": {"name": "r²SCAN+rVV10, with Bader's analysis of the density", "program": "our DFT code", "known_error": "In our tests on over 100 crystals, our DFT code's and VASP's mean charges of an element differed by 0.01 e in the median, and by about 0.3 e at most, in perchlorates, where our DFT code's match a calculation with all the electrons."}, "notes": ["Sites are numbered by element in the order of the structure's list, and are given only where an element's atoms differ by 0.05 e or more.", "A Bader charge is not an oxidation state: in a salt it's usually smaller, and in an alloy it also counts how the atoms share the space.", "Our own script averages the atoms' charges, and gives any maximum of the density on a bond between two like atoms of a non-metal or metalloid to those atoms.", "The values leave out spin–orbit coupling.", "The remaining notes are on the crystal's structure and ground state.", "A partly filled 5f shell has several states in r²SCAN, and a calculation can end in one that is up to 0.1 eV per atom above the lowest, with another gap and another ranking of the magnetic orders.", "The ground state's moments on uranium are the spins alone, without the orbital moments that spin–orbit coupling brings. The real moments on uranium, and their order, may be quite different, or they may vanish.", "r²SCAN puts the filled 5f levels of uranium too high and the empty ones too low, so the real gap may be much wider than r²SCAN's, as it was by 1.5 to 2 eV in our tests of three dioxides.", "With spin–orbit coupling a gap in r²SCAN+rVV10 is usually too narrow, so it needn't be nearer the real one than the gap without.", "r²SCAN+rVV10 can choose the wrong magnetic order, or give one to a crystal that really has none."], "caution": "The crystal's structure or ground state is in some doubt; see the notes after the results.", "structure": {"cell": {"a": 7.484, "b": 7.633, "c": 8.902, "alpha": 100.28, "beta": 88.7, "gamma": 117.26}, "sites": [["Rb", "1a", 0, 0, 0], ["U", "1b", 0, 0, 0.5], ["I", "2i", 0.6686, 0.4708, 0.8064], ["Br", "2i", 0.2066, 0.8717, 0.6513], ["Br", "2i", -0.0964, 0.6856, 0.2741], ["Br", "2i", 0.339, 0.2166, 0.3584], ["Br", "2i", 0.3636, 0.7802, 1.0282]], "relaxed_in": "r²SCAN+rVV10", "starting_structure": "a calculated one from the Alexandria database"}, "values": {"mean_charges_e": {"Rb": 0.86, "U": 2.25, "I": 0.18, "Br": -0.43}, "charges_of_unlike_sites_e": {"Br1": -0.49, "Br2": -0.49, "Br3": -0.48, "Br4": -0.27}, "mean_basin_volumes_Å3": {"Rb": 29.1, "U": 18.6, "I": 43.9, "Br": 38.0}}, "ground_state": {"method": "r²SCAN+rVV10", "program": "our DFT code", "energy_above_hull_meV_per_atom": 36, "magnetic_order": "antiferromagnetic"}, "notes_on_the_results": {"notes": ["The remaining notes are on the crystal's structure and ground state.", "The crystal's relaxation moved far from the starting structure.", "The crystal's strongest bonds, judged by their lengths, formed layers before its relaxation, and now form a three-dimensional network.", "The spins lie 7.5 Å or more apart and hardly couple, so they would be paramagnetic at all but the lowest temperatures."]}, "run_times": {"this_property": ["Our DFT code, r²SCAN+rVV10 single point with Bader charges (24 atoms, 60 k-points, spin-polarised): 2.9 min on 16 vCPUs (Intel Xeon)."]}}